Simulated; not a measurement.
{"formula": "Na3SbO(PO4)2", "space_group": "P2_12_12_1", "property": "band gap", "method": {"name": "HSE06, without phonons or spin–orbit coupling, but for the values that name the coupling", "program": "dft", "known_error": "In our tests on crystals other than halides to which it gave 4 to 6 eV, HSE06 missed 14 measured band gaps by 0.4 eV on average, nearly always too narrow, and 28 edges of absorption by as much, either way."}, "notes": ["HSE06's band edges were sought on its k-mesh, at points where the ground state's bands lie at or near their edges, and where its own levels pointed to a narrower gap. So a place that symmetry doesn't fix is usually taken from those bands, and is only rough.", "The change that spin–orbit coupling makes to the gap is from HSE06 made self-consistent with it.", "Coordinates of k are in the reciprocal axes of the conventional cell."], "structure": {"cell": {"a": 6.991, "b": 9.287, "c": 12.363}, "sites": [["Na", "4a", 0.1243, 0.1073, 0.1549], ["Na", "4a", 0.1867, 0.2547, 0.7574], ["Na", "4a", 0.2436, 0.5852, 0.5142], ["Sb", "4a", 0.0238, 0.7464, 0.0038], ["P", "4a", 0.2251, 0.3745, 0.2979], ["P", "4a", 0.2342, 0.9695, 0.4209], ["O", "4a", 0.0448, 0.289, 0.3442], ["O", "4a", 0.0477, 0.0419, 0.4712], ["O", "4a", 0.0915, 0.696, 0.8531], ["O", "4a", 0.0951, 0.9533, 0.9855], ["O", "4a", 0.2068, 0.5303, 0.3304], ["O", "4a", 0.2226, 0.3045, 0.5558], ["O", "4a", 0.2393, 0.8155, 0.457], ["O", "4a", 0.2384, 0.3379, 0.1808], ["O", "4a", 0.2502, 0.0076, 0.8014]], "relaxed_in": "r²SCAN", "starting_structure": "a calculated one from the Materials Project"}, "values": {"band_gap_eV": 4.81, "gap_type": "indirect", "valence_top_at": "near k = (0.35, 0.34, 0)", "conduction_bottom_at": "Γ", "least_direct_gap_eV": 4.86, "least_direct_gap_at": "Γ", "band_gap_with_spin_orbit_eV": 4.82, "least_direct_gap_with_spin_orbit_eV": 4.86}, "ground_state": {"method": "r²SCAN", "program": "dft", "energy_above_hull_meV_per_atom": 0, "band_gap_eV": 3.7, "band_gap_with_spin_orbit_eV": 3.71, "magnetic_order": "none"}, "run_times": {"this_property": ["HSE06 single point with band energies, 2 runs (60 atoms, 8 k-points): 41 s (bands at 1 k-point) and 62 s (bands at 5 k-points) on 32 vCPUs.", "HSE06+SOC single point with band energies (60 atoms, 8 k-points, bands at 1 k-point): 2.9 min on 32 vCPUs (AMD EPYC).", "Together these used 2.5 vCPU-hours."]}}